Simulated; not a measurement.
{"formula": "TmIn3", "space_group": "Pm-3m", "property": "relaxed structure and ground state", "method": {"name": "PBE", "program": "VASP 6.6.1", "in_general": "The crystal is relaxed with density functional theory in VASP, a plane-wave PAW code, using PBE, a GGA functional, with spin. DFT starts from a learned potential's guess (PET-MAD or PET-OMat) where that lies near the starting structure, and from the starting structure too where the guess goes far. A few collinear magnetic orders are tried wherever a moment survives, and the relaxation keeps the starting symmetry unless such an order lowers it. All this is at 0 K, for perfectly ordered crystals, without zero-point energy, spin–orbit coupling, a Hubbard U or long-range dispersion forces. VASP gives the energies, forces and stresses, and our own optimiser moves the atoms and the cell, with the stress corrected for the finite cutoff.", "caveats": ["Holding 4f in the core can leave false steps in formation energy against La and Lu, which keep it in the valence. We haven't measured them in PBE. A frozen 4f shell overstates the lanthanides' contraction. In our r²SCAN tests against measured cells, insulators' volumes were typically 2% too large with Pr or Nd and 1 to 2% too small with Dy to Tm, against 0.5% too large with Y, La or Lu.", "Our PAW files hold the 4f electrons of Tm in the core, as those of a trivalent ion, so its 4f moments and levels are left out unless a method treats that shell by name."]}, "notes": ["Tm is calculated as trivalent, with its 4f electrons held in the core, so their moment and levels are left out.", "Holding 4f in the core can leave false steps in formation energy against La and Lu, which keep it in the valence. We haven't measured them in PBE. A frozen 4f shell overstates the lanthanides' contraction. In our r²SCAN tests against measured cells, insulators' volumes were typically 2% too large with Pr or Nd and 1 to 2% too small with Dy to Tm, against 0.5% too large with Y, La or Lu."], "structure": {"cell": {"a": 4.624}, "sites": [["Tm", "1a", 0, 0, 0], ["In", "3c", 0, 0.5, 0.5]], "relaxed_in": "PBE", "starting_structure": "a measured one from the Crystallography Open Database", "before_relaxation": {"space_group": "Pm-3m", "cell": {"a": 4.549}, "sites": [["Tm", "1a", 0, 0, 0], ["In", "3c", 0, 0.5, 0.5]]}}, "values": {"volume_Å3_per_atom": 24.71, "density_g_per_cm3": 8.62, "formation_energy_eV_per_atom": -0.367, "band_gap_eV": 0.0, "magnetic_order_without_4f_moments": "none"}, "measured": ["Measured at an unlisted temperature: a = 4.549 Å (Yatsenko et al., Journal of the Less-Common Metals 90, 95, 1983; COD 1539395). The relaxed volume is 5.0% larger."], "notes_on_the_results": {"notes": ["Relaxed TmIn₃: space group Pm-3m, 4 atoms in the primitive cell, 24.71 Å³ per atom, 8.62 g/cm³", "Neighbours: Tm has 12 In at 3.27 Å [cuboctahedron]. In has 4 Tm at 3.27 Å and 8 In at 3.27 Å [cuboctahedron].", "Formation energy: −0.367 eV per atom, from hcp Tm (space group P6_3/mmc) and tetragonal In (space group I4/mmm).", "Magnetism: no moments survive from a start with parallel spins. Tm's 4f moment is left out, since its 4f electrons are held in the core.", "Band gap (PBE): none, so it is a metal. The density of states at the Fermi level, averaged over about 0.1 eV, is 0.48 per eV per atom."]}, "run_times": {"this_calculation": ["VASP, PBE single point (4 atoms, 54 k-points, spin-polarised, light settings): 17 s on 16 vCPUs (AMD EPYC).", "The learned potential PET-OMat, finite-difference Hessian to precondition DFT's relaxation, 2 runs (4 atoms): 9 s each on 4 vCPUs (AMD EPYC).", "VASP, PBE relaxation, 2 runs (4 atoms, 2 steps): 16 s (256 k-points) and 39 s (1,024 k-points) on 16 vCPUs.", "VASP, PBE single point with band energies (4 atoms, 500 k-points, bands at 55 k-points): 17 s on 16 vCPUs (Intel Xeon).", "Together these used 25 vCPU-minutes."]}}